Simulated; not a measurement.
{"formula": "Ba7MnFe6F34", "space_group": "C2/m", "property": "relaxed structure and formation energy", "method": {"name": "r²SCAN+U (U = 1.7 eV on Mn and 2.5 eV on Fe)", "program": "dft", "known_error": "On oxides and halides with a U in our tests, it missed measured formation enthalpies by 0.03 eV per atom and volumes by 1% on average. Its competing phases and elements may have used any of our builds. Put on one zero, their energies agreed within 0.13 meV per atom in nine of ten, but about one magnetic run in fifty ended in another state."}, "notes": ["A learned potential took the relaxation's first steps, and DFT finished it. No distortion of lower symmetry was looked for, except any that an order of spins or orbitals brings, so the crystal may be unstable against one.", "The hull is built from a list of measured and predicted phases of these elements, in the same method. Most of those were relaxed by a learned potential and then loosely by DFT, which in a few left the potential's cell as it was.", "The energies of the metals with a U, and of O₂, F₂ and Cl₂, each have a shift that is fitted to measured formation enthalpies.", "In our tests on fluorides of Cr and Co, the method favoured the metal's higher valence by about 0.2 eV per metal atom, which bears on the energy above the hull.", "A label such as Ba1 counts that element's sites, in the structure's order.", "The formation energy is relative to bcc Ba, Mn's fitted energy, Fe's fitted energy and F₂'s fitted energy.", "Our list of phases has no other structure of this formula, so none was compared.", "In our tests on five chlorides and bromides, the gap in r²SCAN with a U was up to 1.5 eV too narrow. We have tested no fluoride, whose gap may be several eV too narrow.", "r²SCAN+U can choose the wrong magnetic order, or give one to a crystal that really has none."], "caution": "Some of these results are doubtful; see the notes after them.", "structure": {"cell": {"a": 17.111, "b": 11.378, "c": 7.706, "beta": 102.04}, "sites": [["Ba", "2a", 0, 0, 0], ["Ba", "4i", 0.2636, 0, 0.131], ["Ba", "8j", 0.1415, 0.2991, 0.2956], ["Mn", "2d", 0, 0.5, 0.5], ["Fe", "4i", 0.1744, 0, 0.541], ["Fe", "8j", 0.1098, 0.2424, 0.7987], ["F", "4i", 0.1135, 0, 0.3019], ["F", "4i", 0.2521, 0, 0.7634], ["F", "4i", 0.4317, 0, 0.6865], ["F", "8j", 0.0005, 0.2056, 0.7969], ["F", "8j", 0.0846, 0.362, 0.611], ["F", "8j", 0.1086, 0.1233, 0.6105], ["F", "8j", 0.1201, 0.3689, 0.9659], ["F", "8j", 0.1338, 0.1303, 0.9956], ["F", "8j", 0.2215, 0.2603, 0.8042], ["F", "8j", 0.2392, 0.1181, 0.4558]], "relaxed_in": "r²SCAN+U (U = 1.7 eV on Mn and 2.5 eV on Fe)", "before_relaxation": {"source": "a calculated one from the Materials Project", "space_group": "C2/m", "cell": {"a": 17.335, "b": 11.592, "c": 7.847, "beta": 102.19}, "sites": [["Ba", "2a", 0, 0, 0], ["Ba", "4i", 0.2624, 0, 0.125], ["Ba", "8j", 0.1425, 0.3024, 0.2963], ["Mn", "2d", 0, 0.5, 0.5], ["Fe", "4i", 0.1719, 0, 0.54], ["Fe", "8j", 0.1096, 0.2434, 0.7993], ["F", "4i", 0.1084, 0, 0.3059], ["F", "4i", 0.2514, 0, 0.7598], ["F", "4i", 0.4316, 0, 0.6862], ["F", "8j", 0.0002, 0.2105, 0.7972], ["F", "8j", 0.0858, 0.3613, 0.6108], ["F", "8j", 0.1076, 0.1219, 0.6166], ["F", "8j", 0.121, 0.3685, 0.9668], ["F", "8j", 0.1329, 0.131, 0.9939], ["F", "8j", 0.2209, 0.2623, 0.8037], ["F", "8j", 0.2356, 0.1179, 0.4549]]}}, "values": {"formation_energy_eV_per_atom": -3.391, "energy_above_hull_meV_per_atom": 0, "band_gap_eV": 1.71, "gap_is_direct": false, "least_direct_gap_eV": 1.82, "density_g_per_cm3": 4.52, "volume_Å3_per_atom": 15.29, "magnetic_order": "ferrimagnetic", "kind_of_order_is_decided_in_this_method": false, "net_moment_μB_per_formula_unit": 5.0, "dimensions_of_bonding": 3, "is_polar": false, "nearest_neighbours_Å": {"Fe–F": 1.91, "Mn–F": 2.03, "Ba–F": 2.61}, "neighbours": {"Ba1": "10 F (2 at 2.70, 4 at 2.73 and 4 at 2.82 Å)", "Ba2": "12 F at 2.69 to 3.32 Å [BaF₁₂ anticuboctahedron; 2 more F at 3.86 Å]", "Ba3": "10 F at 2.61 to 3.28 Å [1 more F at 3.44 Å]", "Mn": "6 F (2 at 2.03 and 4 at 2.19 Å) [MnF₆ octahedron, angles 81 to 99°]", "Fe1 and Fe2": "6 F at 1.91 to 1.98 Å [FeF₆ octahedron, angles 85 to 97°]", "F1": "1 Fe at 1.92 Å and 2 Ba at 2.70 and 3.12 Å", "F2, F8 and F10": "1 Fe at 1.94 to 1.96 Å and 3 Ba at 2.66 to 3.01 Å", "F3": "1 Mn at 2.03 Å and 2 Ba at 2.62 Å", "F4, F7 and F9": "1 Fe at 1.91 Å and 2 Ba at 2.61 to 2.82 Å", "F5": "1 Fe at 1.97 Å, 1 Mn at 2.19 Å (Fe–F–Mn 144°) and 2 Ba at 2.89 and 3.32 Å", "F6": "2 Fe at 1.94 and 1.98 Å (141° apart) and 1 Ba at 3.28 Å"}, "shortest_distances_of_other_pairs_Å": {"Ba–Fe": 3.62, "Fe–Fe": 3.7, "Ba–Mn": 3.89, "Mn–Fe": 3.95}, "lowest_mixture_of_other_formulas": [{"formula": "BaFeF5", "space_group": "P2_1/c", "share_of_atoms": 0.729, "formation_energy_eV_per_atom": -3.359, "structure_is_from": "the Materials Project"}, {"formula": "BaMnFeF7", "space_group": "P2_1/c", "share_of_atoms": 0.208, "formation_energy_eV_per_atom": -3.245, "structure_is_from": "the Materials Project"}, {"formula": "BaF2", "space_group": "Fm-3m", "share_of_atoms": 0.062, "formation_energy_eV_per_atom": -4.197, "structure_is_from": "the Materials Project"}], "energy_above_that_mixture_meV_per_atom": -3}, "measured": ["Measured: volume 15.23 Å³/atom (diffraction)."], "notes_on_the_results": {"notes": ["Through its 10 F, Ba1 shares faces with 2 Ba, edges with 4 Ba and 4 Fe, and corners with 2 Fe. Through its 12 F, Ba2 shares faces with 3 Ba and 3 Fe, edges with 4 Ba and 1 Mn, and corners with 3 Fe. Through its 10 F, Ba3 shares a face with 1 Ba, edges with 5 Ba, 1 Mn and 4 Fe, and corners with 2 Fe. Through its 6 F, Mn shares edges with 6 Ba, and corners with 4 Fe. Through its 6 F, Fe1 shares a face with 1 Ba, edges with 4 Ba, and corners with 2 Ba and 2 Fe (Fe–F–Fe 141°). Through its 6 F, Fe2 shares a face with 1 Ba, edges with 3 Ba, and corners with 3 Ba, 1 Mn and 1 Fe (Fe–F–Fe 141°).", "The relaxed crystal is itself among the listed phases, one from the Materials Project, and the Materials Project or the COD lists a sample in its space group.", "The magnetic order is undecided, since the lowest states are too close to rank with confidence.", "Occupations of the d shells' natural orbitals, out of 1 for each spin, with U = 2.5 eV on Fe and 1.7 eV on Mn: Mn, majority 1.00 × 3, 0.99, 0.98 and minority 0.08, 0.06, 0.03 × 2, 0.02; Fe1, majority 0.99 × 5 and minority 0.21, 0.20, 0.08 × 2, 0.07; Fe2, majority 0.99 × 5 and minority 0.21, 0.20, 0.08 × 2, 0.07.", "The band gap runs from the top of the valence bands at the zone-boundary point k = (0.5, 0.5, −0.5) in the minority spin to the bottom of the conduction bands at the zone-boundary point k = (1, 0, 0) in the other. The least direct gap within one spin lies at the zone-boundary point k = (1, 0, 0). Here k is in the reciprocal axes of the conventional cell."]}, "run_times": {"relaxation_and_ground_state": ["The learned potential PET-OMat, first guess at the structure, which DFT may not use (48 atoms): 9 s on 4 vCPUs (Intel Xeon).", "r²SCAN+U single point, 43 runs (spin-polarised): from 15 s (48 atoms, 12 k-points, light settings) to 1.9 min (96 atoms, 30 k-points) on 16 vCPUs, summing to 20 min.", "r²SCAN+U relaxation, 3 runs (spin-polarised): from 41 s (48 atoms, 12 k-points, 5 steps) to 80 s (48 atoms, 12 k-points, 6 steps) on 16 vCPUs, summing to 3.1 min.", "r²SCAN+U single point with band energies, 2 runs (48 atoms, 60 k-points, spin-polarised): 92 s (bands at 45 k-points) and 98 s (bands at 46 k-points) on 16 vCPUs (AMD EPYC).", "Together these used 7.1 vCPU-hours."]}}